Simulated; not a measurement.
{"material": "amorphous SiO₂/largely crystalline HfO₂ with an oxide layer of 75% B and 25% Ga", "family": "dipole layers between amorphous silica and largely crystalline hafnia", "design": {"dopant": "B", "codopant": "Ga", "share": 25}, "added_cations_1e14_per_cm2": {"B": 5.44, "Ga": 1.81}, "method": "Learned potentials made this structure. NEP89 quenched the two films, and PET-MAD relaxed them, and then, with every mass set to 25 u, melted the middle of the stack at 5000 K, held it at 3200 K for 4.5 ps, cooled it to 1400 K in 9 ps and then to 100 K, and relaxed it. r²SCAN at 500 eV (PAW, Γ point, dipole correction) then relaxed it for up to 12 steps, towards 0.12 eV/Å. Atoms tagged 0 stayed where the potentials put them, and those tagged 2 moved as one body. The undoped stacks' and crystalline oxides' values were calculated beforehand in the DFT code, with the same PAW files. A threshold shift is the vacuum step of a blank, which is the same stack with a layer of HfO₂, less this stack's.", "check_against_measurements": "This method missed its check: for six elements, differences between mean shifts were 0.32 V off, where 0.25 was allowed and predicting no change gives 0.44. That supports a large change's direction, and not its size. The other quantities are unchecked. No measured shift was compared for B. No measured shift was compared for Ga.", "limits": "There is no silicon channel, gate metal or fixed charge, and the layer was put at the interface by hand. The potentials have no explicit long-range electrostatics. PET-MAD's energies favour large dipoles more than r²SCAN's do, so it probably exaggerates differences between layers. The slab's free faces can set its gap. The melt's height is fixed by an assumed volume for each oxide, which the added thickness mostly repeats.", "note": "This is one small glass. Its step scatters from glass to glass by 0.6 to 1.2 V, depending on the layer, so only the mean of many is a prediction. A state's shares are as the DFT code divides it among the atoms, and another division would give other shares.", "zero_of_the_shifts": "The blank only adds HfO₂ to HfO₂, which should shift nothing, yet its vacuum step lies 0.26 ± 0.05 V from that of the stack with no layer, for an unknown cause. So the zero of these shifts is unsure by about that much, and those from the blank were mostly more negative than the measured ones.", "threshold_shift_of_all_cells_V": {"mean": 0.026, "standard_error": 0.08, "cells": 128, "mean_from_the_stack_with_no_layer": 0.29}, "r2SCAN": {"vacuum_step_hafnia_less_silica_eV": -2.332, "slab_gap_eV": 4.092, "highest_filled_state_shares": {"O": 0.95, "Si": 0.04, "Hf": 0.0, "B": 0.0, "Ga": 0.0}, "lowest_empty_state_shares": {"O": 0.4, "Si": 0.0, "Hf": 0.6, "B": 0.0, "Ga": 0.0}, "threshold_shift_V": 0.541, "largest_force_left_eV_per_angstrom": 0.054, "dopants": {"B": {"effective_coordination_number": 2.97, "oxygen_bond_angstrom": 1.366, "share_of_its_oxygens_on_Si": 0.6, "share_of_its_oxygens_on_Hf": 0.13}, "Ga": {"effective_coordination_number": 3.02, "oxygen_bond_angstrom": 1.768, "share_of_its_oxygens_on_Si": 0.83, "share_of_its_oxygens_on_Hf": 0.0}}, "Si_O_Si_bridges": 38, "oxygens_on_one_Si": 20, "O_O_bonds": 0}, "structure_from_the_learned_potentials": {"cell_angstrom": [10.5, 10.5, 29.0], "elements": "O O Si O Si O Si O O O O Si O Si O O Si O O O O O O Si O O O O Si O O O Si Si Si O O Si O O Si O Si O O Si Si O O Si O Si Si O Si Si O O O O O O O O O O O Si O O Si Si Hf O O Hf O Hf Hf O O O O O O Hf O Hf O O O O O Hf Hf O Hf Hf O O Hf Hf O O Hf Hf Hf O O Hf O Hf O O O O O O Hf Hf O O O Hf O Hf O O O O O O O O O O O O Hf O O O Hf Hf B O B O O O O B O O B Ga Ga O O B B O O O", "tags": "11100011000100101010111111001111011110100100110001010000101110011011010122222211221222221121222212211121121121211122221212121121112111112112112111111111111111111111", "positions_angstrom": [[7.117, 3.259, 10.657], [5.536, 5.278, 10.239], [0.459, 6.185, 10.907], [10.055, 2.446, 9.138], [4.059, 4.326, 6.188], [10.076, 6.903, 7.98], [5.44, 6.679, 11.073], [9.324, 9.16, 12.145], [9.13, 8.247, 6.101], [6.52, 6.773, 7.943], [8.006, 0.011, 6.033], [1.736, 9.135, 14.787], [5.602, 4.932, 6.122], [1.937, 6.441, 5.88], [1.107, 7.368, 9.957], [5.473, 0.71, 6.77], [8.2, 6.241, 12.413], [7.048, 4.171, 8.175], [6.805, 6.879, 11.942], [9.766, 10.467, 7.886], [9.008, 0.324, 10.298], [2.403, 10.412, 14.052], [4.069, 2.589, 13.35], [3.266, 3.553, 14.345], [4.885, 2.944, 9.27], [9.47, 6.498, 11.47], [3.003, 5.303, 5.342], [2.064, 6.485, 7.505], [9.738, 10.034, 13.444], [2.406, 7.74, 14.376], [2.139, 3.11, 9.602], [10.19, 3.832, 18.585], [3.913, 1.186, 6.615], [8.33, 9.503, 10.918], [6.149, 3.937, 9.558], [1.731, 9.362, 16.404], [4.185, 6.857, 12.007], [9.46, 9.825, 6.396], [6.299, 5.287, 14.795], [7.665, 1.368, 8.228], [1.809, 9.397, 6.138], [8.136, 8.231, 9.913], [6.841, 5.403, 7.12], [6.835, 9.361, 8.147], [0.157, 9.113, 14.366], [0.59, 3.308, 10.06], [6.793, 7.977, 9.002], [0.389, 10.054, 5.612], [3.007, 0.001, 5.905], [3.792, 1.595, 16.734], [3.948, 2.685, 5.896], [3.397, 2.968, 8.619], [1.074, 7.456, 8.341], [0.328, 6.162, 5.575], [9.141, 1.09, 8.902], [9.542, 6.713, 6.453], [10.002, 3.383, 14.193], [3.537, 4.511, 7.669], [3.754, 5.194, 14.268], [2.785, 6.304, 17.989], [0.283, 4.882, 9.938], [3.166, 1.264, 8.06], [1.465, 8.93, 7.7], [0.43, 2.91, 11.616], [5.508, 7.873, 9.975], [2.218, 7.992, 5.376], [10.46, 0.935, 13.158], [4.868, 5.81, 15.398], [8.254, 5.712, 6.34], [1.736, 3.722, 13.922], [6.946, 0.243, 7.276], [9.985, 2.442, 12.843], [9.865, 8.662, 23.221], [2.861, 2.165, 21.652], [8.11, 4.569, 23.647], [8.113, 0.755, 22.132], [9.859, 2.167, 21.649], [4.612, 0.755, 22.135], [4.366, 4.87, 18.531], [9.723, 0.907, 17.981], [2.861, 7.413, 21.635], [1.113, 9.807, 23.652], [8.268, 6.147, 19.946], [8.116, 9.811, 23.653], [9.863, 4.886, 21.833], [6.363, 8.664, 23.225], [6.361, 10.14, 21.843], [1.114, 6.001, 22.115], [7.731, 4.096, 16.387], [4.731, 0.13, 12.101], [4.609, 9.81, 23.658], [2.555, 1.104, 17.733], [9.868, 7.413, 21.633], [2.863, 3.418, 23.233], [6.362, 3.422, 23.228], [8.11, 2.125, 23.604], [3.051, 2.144, 19.537], [9.861, 3.419, 23.231], [9.864, 10.14, 21.837], [6.379, 5.59, 18.386], [5.087, 9.065, 16.861], [8.325, 4.868, 18.144], [4.614, 2.123, 23.609], [4.672, 2.401, 17.848], [6.572, 7.251, 19.526], [1.113, 0.754, 22.131], [9.675, 2.186, 19.527], [1.098, 6.305, 19.957], [1.113, 7.365, 23.591], [9.945, 7.588, 19.472], [1.113, 4.563, 23.649], [1.097, 5.119, 17.806], [0.766, 4.525, 15.946], [4.834, 7.384, 15.772], [6.363, 4.886, 21.827], [8.116, 7.371, 23.586], [6.358, 2.166, 21.648], [2.864, 4.883, 21.835], [2.804, 7.595, 19.508], [8.113, 6.004, 22.113], [9.909, 6.255, 17.935], [4.614, 4.568, 23.649], [6.455, 0.49, 17.924], [2.862, 8.662, 23.223], [1.099, 1.246, 19.888], [8.099, 9.99, 18.424], [1.108, 2.12, 23.606], [4.586, 6.47, 19.961], [7.948, 6.376, 16.06], [4.56, 0.852, 20.063], [6.365, 7.416, 21.634], [3.982, 8.814, 18.413], [2.462, 3.873, 18.703], [4.464, 0.333, 15.977], [8.16, 8.645, 19.907], [8.052, 0.868, 20.004], [4.616, 7.37, 23.586], [1.228, 8.889, 19.477], [6.152, 1.96, 19.366], [2.863, 10.138, 21.839], [7.812, 3.232, 19.201], [4.755, 3.493, 19.95], [4.613, 6.002, 22.114], [0.928, 10.217, 17.984], [7.971, 7.311, 15.052], [3.214, 2.723, 15.74], [5.92, 10.096, 12.385], [6.139, 9.663, 13.711], [7.961, 4.642, 12.467], [6.69, 8.428, 17.897], [9.775, 8.924, 17.888], [7.34, 5.161, 15.687], [6.876, 9.949, 11.449], [8.447, 2.371, 12.335], [7.805, 3.455, 11.813], [2.782, 6.591, 13.062], [3.776, 0.804, 13.436], [7.448, 8.561, 15.307], [4.538, 4.832, 16.601], [0.645, 3.907, 14.735], [7.324, 9.562, 14.351], [8.492, 6.952, 13.852], [8.339, 10.431, 14.189], [1.408, 5.916, 12.161]]}, "structure_after_r2SCAN": {"cell_angstrom": [10.5, 10.5, 29.0], "elements": "O O Si O Si O Si O O O O Si O Si O O Si O O O O O O Si O O O O Si O O O Si Si Si O O Si O O Si O Si O O Si Si O O Si O Si Si O Si Si O O O O O O O O O O O Si O O Si Si Hf O O Hf O Hf Hf O O O O O O Hf O Hf O O O O O Hf Hf O Hf Hf O O Hf Hf O O Hf Hf Hf O O Hf O Hf O O O O O O Hf Hf O O O Hf O Hf O O O O O O O O O O O O Hf O O O Hf Hf B O B O O O O B O O B Ga Ga O O B B O O O", "tags": "11100011000100101010111111001111011110100100110001010000101110011011010122222211221222221121222212211121121121211122221212121121112111112112112111111111111111111111", "positions_angstrom": [[7.179, 3.131, 10.636], [5.6, 5.17, 10.254], [0.665, 6.054, 10.91], [10.055, 2.446, 9.138], [4.059, 4.326, 6.188], [10.076, 6.903, 7.98], [5.637, 6.539, 11.11], [9.46, 9.021, 12.046], [9.13, 8.247, 6.101], [6.52, 6.773, 7.943], [8.006, 0.011, 6.033], [1.819, 8.606, 14.785], [5.602, 4.932, 6.122], [1.937, 6.441, 5.88], [1.186, 7.285, 9.95], [5.473, 0.71, 6.77], [8.422, 6.085, 12.401], [7.048, 4.171, 8.175], [7.098, 6.728, 11.786], [9.766, 10.467, 7.886], [9.038, 0.291, 10.285], [2.531, 9.94, 14.21], [4.177, 1.975, 13.328], [3.443, 2.866, 14.441], [4.908, 2.894, 9.253], [9.801, 6.445, 11.682], [3.003, 5.303, 5.342], [2.064, 6.485, 7.505], [9.839, 9.726, 13.442], [2.493, 7.218, 14.373], [2.172, 3.079, 9.619], [10.414, 2.86, 18.804], [3.913, 1.186, 6.615], [8.431, 9.421, 10.873], [6.202, 3.843, 9.554], [1.741, 8.669, 16.408], [4.56, 6.603, 12.27], [9.46, 9.825, 6.396], [6.567, 4.653, 14.871], [7.665, 1.368, 8.228], [1.809, 9.397, 6.138], [8.201, 8.187, 9.833], [6.841, 5.403, 7.12], [6.835, 9.361, 8.147], [0.286, 8.723, 14.25], [0.622, 3.221, 10.089], [6.793, 7.977, 9.002], [0.389, 10.054, 5.612], [3.007, 0.001, 5.905], [3.952, 0.752, 16.8], [3.948, 2.685, 5.896], [3.415, 2.958, 8.611], [1.074, 7.456, 8.341], [0.328, 6.162, 5.575], [9.141, 1.09, 8.902], [9.542, 6.713, 6.453], [10.116, 3.102, 14.217], [3.537, 4.511, 7.669], [3.964, 4.494, 14.364], [3.02, 5.33, 18.106], [0.268, 4.786, 9.974], [3.166, 1.264, 8.06], [1.465, 8.93, 7.7], [0.462, 2.704, 11.618], [5.574, 7.786, 10.06], [2.218, 7.992, 5.376], [10.479, 0.686, 13.231], [5.102, 5.04, 15.483], [8.254, 5.712, 6.34], [1.897, 3.062, 14.072], [6.946, 0.243, 7.276], [10.031, 2.194, 12.846], [10.084, 7.626, 23.35], [3.08, 1.129, 21.781], [8.329, 3.533, 23.776], [8.332, -0.281, 22.261], [10.078, 1.131, 21.778], [4.831, -0.281, 22.264], [4.597, 3.874, 18.585], [9.914, -0.049, 18.098], [3.08, 6.377, 21.764], [1.332, 8.771, 23.782], [8.482, 5.136, 20.096], [8.335, 8.775, 23.782], [10.082, 3.85, 21.962], [6.582, 7.628, 23.354], [6.58, 9.104, 21.972], [1.334, 4.964, 22.244], [8.139, 3.634, 16.416], [4.746, -0.543, 12.044], [4.828, 8.774, 23.787], [2.719, 0.267, 17.82], [10.087, 6.377, 21.762], [3.082, 2.382, 23.362], [6.581, 2.386, 23.357], [8.33, 1.089, 23.733], [3.266, 1.178, 19.661], [10.08, 2.383, 23.36], [10.083, 9.104, 21.966], [6.614, 4.593, 18.53], [5.352, 8.254, 17.008], [8.554, 3.885, 18.319], [4.833, 1.087, 23.738], [4.875, 1.512, 17.939], [6.78, 6.245, 19.66], [1.332, -0.282, 22.26], [9.873, 1.178, 19.654], [1.32, 5.296, 20.075], [1.332, 6.328, 23.72], [10.174, 6.619, 19.615], [1.332, 3.527, 23.778], [1.303, 4.177, 18.034], [0.968, 3.706, 16.152], [5.0, 6.595, 15.903], [6.582, 3.85, 21.956], [8.335, 6.335, 23.715], [6.577, 1.13, 21.777], [3.084, 3.847, 21.964], [3.062, 6.62, 19.614], [8.332, 4.968, 22.242], [10.086, 5.306, 18.087], [4.833, 3.531, 23.778], [6.631, -0.513, 18.041], [3.082, 7.626, 23.352], [1.309, 0.229, 20.009], [8.295, 8.972, 18.562], [1.328, 1.084, 23.734], [4.806, 5.45, 20.083], [8.127, 5.955, 16.043], [4.762, -0.144, 20.178], [6.584, 6.38, 21.763], [4.182, 7.873, 18.536], [2.695, 2.915, 18.852], [4.628, -0.55, 16.15], [8.378, 7.641, 20.061], [8.258, -0.15, 20.138], [4.835, 6.334, 23.715], [1.462, 7.877, 19.562], [6.342, 0.964, 19.477], [3.082, 9.102, 21.968], [8.016, 2.168, 19.218], [4.984, 2.499, 20.067], [4.832, 4.966, 22.243], [1.124, 9.304, 18.126], [8.008, 6.942, 15.12], [3.469, 1.916, 15.783], [6.016, 9.673, 12.382], [6.256, 9.225, 13.696], [8.213, 4.489, 12.362], [6.89, 7.443, 18.077], [9.99, 7.97, 18.056], [7.644, 4.685, 15.738], [7.006, 9.826, 11.495], [8.486, 2.186, 12.344], [7.919, 3.293, 11.77], [3.047, 6.157, 13.064], [3.796, 0.223, 13.308], [7.396, 8.164, 15.468], [4.843, 3.99, 16.658], [0.804, 3.312, 14.861], [7.385, 9.138, 14.425], [8.497, 6.772, 13.877], [8.459, 9.933, 14.291], [1.791, 5.586, 11.952]]}, "run_times": ["melt and quench of 2 cells with the learned potential PET-MAD, 64 runs (164 atoms): 2,203 to 5,410 s each on 4 vCPUs (AMD EPYC, Intel Xeon).", "r²SCAN relaxation, 128 runs (164 atoms): 99 to 746 s each on 16 vCPUs (AMD EPYC, Intel Xeon).", "HSE06 single point, 4 runs (164 atoms): 382 to 985 s each on 16 vCPUs (AMD EPYC, Intel Xeon)."]}